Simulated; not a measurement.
{"formula": "Mg14TiCu", "space_group": "P-6m2", "property": "magnetic moments under pressure", "method": {"name": "r²SCAN, from cells of slightly less and more volume with the shape and atoms relaxed, at 0 K", "program": "dft", "known_error": "In our tests of r²SCAN on three strongly magnetic metals, the net moment's fall with pressure was within 12% of the measured one in two of them, but three times too small in YFe₂, and in 29 crystals whose d ln m/d ln V was 1 or more, another meta-GGA found no magnetic order in half, and typically differed by a factor of two in the rest."}, "notes": ["The remaining notes are on the crystal's structure and ground state.", "r²SCAN can give a metal moments that are too large, or that the real one lacks, and can choose the wrong order."], "values": {"log_moment_slope_with_log_volume": 0.83, "hydrostatic_bulk_modulus_GPa": 44.6}, "structure": {"cell": {"a": 6.264, "c": 9.96}, "sites": [["Mg", "2g", 0, 0, 0.2433], ["Mg", "3j", 0.8297, 0.1703, 0], ["Mg", "3k", 0.8354, 0.1646, 0.5], ["Mg", "6n", 0.4936, 0.5064, 0.2563], ["Ti", "1c", "1/3", "2/3", 0], ["Cu", "1d", "1/3", "2/3", 0.5]], "relaxed_in": "r²SCAN", "starting_structure": "a calculated one from the Alexandria database"}, "ground_state": {"method": "r²SCAN", "program": "dft", "energy_above_hull_meV_per_atom": 78, "magnetic_order": "antiferromagnetic"}, "notes_on_the_results": {"notes": ["With 2% less and more volume (steps of 0.02 in ln V), and the shape and atoms relaxed, in the same magnetic order, the pressure changes by +0.93 and −0.86 GPa, which is a bulk modulus of 44.6 GPa. Each 1% of volume changes a by 0.35% and c by 0.31%.", "The integral of the spin density's size, which is 0.19 μB per atom, changes by −1.70% when squeezed and by +1.63% when stretched, so d ln m/d ln V is 0.83."]}, "run_times": {"this_property": ["r²SCAN relaxation in a fixed cell, 6 runs (32 atoms, 135 k-points, spin-polarised): from 2.8 min (2 steps) to 7.4 min (3 steps) on 16 vCPUs (Intel Xeon), summing to 28 min."]}}